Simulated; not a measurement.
{"material": "amorphous SiO₂/largely crystalline HfO₂ with an oxide layer of 75% La and 25% Mg", "family": "dipole layers between amorphous silica and largely crystalline hafnia", "design": {"dopant": "La", "codopant": "Mg", "share": 25}, "added_cations_1e14_per_cm2": {"La": 5.44, "Mg": 1.81}, "method": "Learned potentials made this structure. NEP89 quenched the two films, and PET-MAD relaxed them, and then, with every mass set to 25 u, melted the middle of the stack at 5000 K, held it at 3200 K for 4.5 ps, cooled it to 1400 K in 9 ps and then to 100 K, and relaxed it. r²SCAN at 500 eV (PAW, Γ point, dipole correction) then relaxed it for up to 12 steps, towards 0.12 eV/Å. Atoms tagged 0 stayed where the potentials put them, and those tagged 2 moved as one body. The undoped stacks' and crystalline oxides' values were calculated beforehand in the DFT code, with the same PAW files. A threshold shift is the vacuum step of a blank, which is the same stack with a layer of HfO₂, less this stack's.", "check_against_measurements": "This method missed its check: for six elements, differences between mean shifts were 0.32 V off, where 0.25 was allowed and predicting no change gives 0.44. That supports a large change's direction, and not its size. The other quantities are unchecked.", "limits": "There is no silicon channel, gate metal or fixed charge, and the layer was put at the interface by hand. The potentials have no explicit long-range electrostatics. PET-MAD's energies favour large dipoles more than r²SCAN's do, so it probably exaggerates differences between layers. The slab's free faces can set its gap. The melt's height is fixed by an assumed volume for each oxide, which the added thickness mostly repeats.", "note": "This is one small glass. Its step scatters from glass to glass by 0.6 to 1.2 V, depending on the layer, so only the mean of many is a prediction. A state's shares are as the DFT code divides it among the atoms, and another division would give other shares.", "zero_of_the_shifts": "The blank only adds HfO₂ to HfO₂, which should shift nothing, yet its vacuum step lies 0.26 ± 0.05 V from that of the stack with no layer, for an unknown cause. So the zero of these shifts is unsure by about that much, and those from the blank were mostly more negative than the measured ones.", "threshold_shift_of_all_cells_V": {"mean": -0.544, "standard_error": 0.069, "cells": 126, "mean_from_the_stack_with_no_layer": -0.279}, "r2SCAN": {"vacuum_step_hafnia_less_silica_eV": -1.29, "slab_gap_eV": 4.358, "highest_filled_state_shares": {"O": 0.95, "Si": 0.0, "Hf": 0.04, "La": 0.0, "Mg": 0.0}, "lowest_empty_state_shares": {"O": 0.41, "Si": 0.0, "Hf": 0.57, "La": 0.02, "Mg": 0.0}, "threshold_shift_V": 0.523, "largest_force_left_eV_per_angstrom": 0.12, "dopants": {"La": {"effective_coordination_number": 5.82, "oxygen_bond_angstrom": 2.458, "share_of_its_oxygens_on_Si": 0.67, "share_of_its_oxygens_on_Hf": 0.64}, "Mg": {"effective_coordination_number": 4.14, "oxygen_bond_angstrom": 1.976, "share_of_its_oxygens_on_Si": 0.78, "share_of_its_oxygens_on_Hf": 0.33}}, "Si_O_Si_bridges": 36, "oxygens_on_one_Si": 24, "O_O_bonds": 0}, "structure_from_the_learned_potentials": {"cell_angstrom": [10.5, 10.5, 29.0], "elements": "O Si Si O O Si Si O O Si O O O O O O Si Si O O O O O Si O O O O O Si O O Si Si Si O O O O O Si O Si O O Si O Si O O O O O O Si Si Si O Si O Si O O O O O Si Si Si O O O O O Hf O O O O O Hf O Hf O Hf O O O O Hf O O O O O Hf O Hf Hf O Hf O O Hf Hf O O O O Hf O O Hf O O Hf Hf O Hf Hf O Hf Hf O O O Hf O O O O Hf O Hf O O Hf Hf O O O O O O La O O Mg O O O O La La Mg La O O La O O La O", "tags": "1000100101101101111100110000111110100111001011001001100111001011001001112222122121212212112222211222212112121122122112121111112121122112221111111111111111111111111", "positions_angstrom": [[10.139, 4.324, 9.674], [0.858, 0.258, 6.554], [0.683, 7.931, 6.206], [0.767, 7.976, 7.836], [7.894, 3.276, 17.698], [5.648, 7.048, 6.46], [1.409, 3.101, 6.619], [6.457, 10.474, 11.787], [6.904, 7.275, 5.408], [1.052, 2.386, 12.206], [0.38, 3.31, 17.493], [8.52, 2.298, 8.081], [2.478, 2.104, 12.836], [5.646, 2.594, 16.217], [2.857, 6.079, 7.926], [10.369, 1.336, 12.539], [2.041, 8.291, 16.637], [3.941, 2.5, 13.377], [10.108, 6.517, 11.258], [1.824, 9.1, 10.242], [10.346, 3.455, 6.36], [1.143, 9.414, 5.672], [0.302, 3.779, 12.672], [0.44, 1.829, 16.801], [4.306, 6.373, 5.804], [8.108, 4.556, 6.86], [7.948, 8.412, 7.493], [8.141, 2.042, 5.608], [1.505, 1.018, 17.764], [7.478, 2.493, 9.392], [8.33, 4.663, 11.65], [3.638, 7.43, 9.958], [4.637, 4.963, 11.964], [8.178, 8.204, 5.872], [5.782, 0.083, 10.345], [1.36, 10.481, 8.076], [1.685, 6.778, 5.678], [1.319, 2.514, 10.618], [6.631, 9.423, 9.519], [3.594, 8.758, 12.261], [8.206, 0.493, 6.162], [6.148, 6.028, 7.608], [4.58, 3.76, 16.012], [6.993, 0.261, 7.256], [1.174, 7.044, 13.201], [3.357, 8.864, 10.704], [1.627, 2.932, 8.206], [8.802, 3.104, 6.685], [9.92, 9.435, 9.492], [5.395, 8.51, 7.19], [6.852, 3.969, 9.111], [8.323, 2.209, 10.781], [4.522, 5.096, 10.294], [9.749, 0.4, 6.676], [2.838, 5.842, 6.332], [1.133, 3.704, 9.557], [9.154, 5.404, 10.479], [5.62, 5.919, 12.81], [6.639, 9.308, 7.925], [1.596, 1.596, 5.986], [10.149, 7.328, 12.782], [2.412, 4.269, 6.046], [4.242, 10.141, 10.145], [6.194, 1.471, 9.572], [9.667, 7.594, 5.682], [8.064, 9.692, 5.167], [3.333, 5.918, 9.505], [0.899, 9.18, 8.927], [7.376, 5.182, 8.177], [8.305, 6.031, 9.232], [9.069, 6.654, 13.727], [1.993, 5.05, 10.053], [4.544, 6.624, 22.022], [4.214, 8.374, 23.833], [3.065, 10.124, 23.407], [7.023, 4.874, 23.786], [8.304, 4.927, 19.716], [9.467, 8.377, 23.83], [7.065, 10.128, 21.827], [2.207, 8.54, 18.24], [0.402, 1.375, 22.3], [8.55, 6.066, 17.055], [5.658, 4.874, 22.308], [0.463, 8.415, 16.252], [3.068, 3.124, 23.404], [1.77, 4.88, 23.783], [6.994, 10.111, 18.537], [7.071, 6.618, 21.825], [6.674, 0.327, 15.631], [8.468, 10.195, 19.829], [4.541, 3.124, 22.014], [4.54, 10.127, 22.022], [9.792, 6.628, 22.017], [1.769, 1.375, 23.773], [9.466, 4.88, 23.833], [6.861, 6.617, 19.705], [8.38, 7.905, 19.395], [8.321, 6.625, 23.41], [5.656, 1.377, 22.312], [9.464, 1.37, 23.828], [8.32, 3.126, 23.415], [0.29, 6.398, 18.12], [1.816, 3.128, 21.82], [9.504, 4.729, 18.168], [4.195, 6.016, 17.567], [7.072, 3.125, 21.829], [0.648, 4.817, 20.093], [9.792, 3.129, 22.025], [0.67, 1.379, 20.24], [1.419, 10.184, 19.492], [9.786, 10.125, 22.012], [7.025, 8.374, 23.779], [8.812, 3.03, 12.745], [1.816, 10.122, 21.82], [1.82, 6.624, 21.82], [7.146, 3.097, 19.688], [1.507, 6.624, 19.702], [4.21, 1.379, 23.832], [5.082, 10.208, 19.466], [3.068, 6.624, 23.408], [4.677, 9.902, 17.523], [7.636, 2.197, 15.875], [9.472, 7.912, 17.626], [2.837, 6.868, 16.377], [0.701, 8.391, 20.287], [2.701, 9.254, 15.499], [0.407, 4.879, 22.306], [5.643, 8.362, 20.234], [1.773, 8.377, 23.777], [3.725, 3.935, 17.395], [8.102, 1.323, 13.77], [8.319, 10.124, 23.409], [7.022, 1.379, 23.788], [6.394, 9.148, 16.623], [5.697, 8.075, 15.117], [4.212, 4.87, 23.827], [0.406, 8.378, 22.302], [5.654, 8.376, 22.308], [8.06, 3.711, 14.561], [8.455, 1.625, 19.948], [5.869, 7.026, 17.938], [5.736, 1.54, 20.116], [9.405, 1.309, 16.479], [5.84, 4.81, 20.108], [3.664, 7.298, 13.919], [3.612, 3.306, 14.789], [3.22, 5.818, 19.249], [1.35, 5.439, 12.085], [1.138, 1.48, 15.367], [9.803, 8.922, 12.733], [3.254, 0.514, 19.579], [4.598, 1.133, 13.872], [8.899, 10.329, 11.117], [3.471, 0.791, 16.054], [6.342, 0.38, 13.656], [2.211, 2.989, 19.486], [9.954, 9.822, 18.571], [5.138, 5.255, 15.809], [7.252, 6.142, 14.797], [3.172, 5.314, 12.562], [4.869, 3.353, 12.354], [10.075, 10.181, 14.744], [8.325, 8.674, 16.191]]}, "structure_after_r2SCAN": {"cell_angstrom": [10.5, 10.5, 29.0], "elements": "O Si Si O O Si Si O O Si O O O O O O Si Si O O O O O Si O O O O O Si O O Si Si Si O O O O O Si O Si O O Si O Si O O O O O O Si Si Si O Si O Si O O O O O Si Si Si O O O O O Hf O O O O O Hf O Hf O Hf O O O O Hf O O O O O Hf O Hf Hf O Hf O O Hf Hf O O O O Hf O O Hf O O Hf Hf O Hf Hf O Hf Hf O O O Hf O O O O Hf O Hf O O Hf Hf O O O O O O La O O Mg O O O O La La Mg La O O La O O La O", "tags": "1000100101101101111100110000111110100111001011001001100111001011001001112222122121212212112222211222212112121122122112121111112121122112221111111111111111111111111", "positions_angstrom": [[10.123, 4.37, 9.589], [0.858, 0.258, 6.554], [0.683, 7.931, 6.206], [0.767, 7.976, 7.836], [7.803, 3.37, 17.521], [5.648, 7.048, 6.46], [1.409, 3.101, 6.619], [6.401, 10.471, 11.741], [6.904, 7.275, 5.408], [1.006, 2.365, 12.146], [0.284, 3.466, 17.281], [8.52, 2.298, 8.081], [2.486, 2.098, 12.64], [5.567, 2.732, 16.054], [2.857, 6.079, 7.926], [10.327, 1.318, 12.492], [1.924, 8.378, 16.443], [3.922, 2.515, 13.226], [10.131, 6.525, 11.209], [1.809, 9.084, 10.239], [10.346, 3.455, 6.36], [1.143, 9.414, 5.672], [0.294, 3.769, 12.623], [0.349, 1.994, 16.585], [4.306, 6.373, 5.804], [8.108, 4.556, 6.86], [7.948, 8.412, 7.493], [8.141, 2.042, 5.608], [1.388, 1.163, 17.553], [7.459, 2.489, 9.369], [8.336, 4.684, 11.589], [3.618, 7.41, 9.982], [4.67, 4.97, 11.867], [8.178, 8.204, 5.872], [5.744, 0.088, 10.298], [1.36, 10.481, 8.076], [1.685, 6.778, 5.678], [1.167, 2.47, 10.545], [6.628, 9.422, 9.513], [3.61, 8.847, 12.219], [8.206, 0.493, 6.162], [6.148, 6.028, 7.608], [4.466, 3.855, 15.825], [6.993, 0.261, 7.256], [1.196, 7.039, 13.144], [3.348, 8.876, 10.669], [1.627, 2.932, 8.206], [8.802, 3.104, 6.685], [9.912, 9.441, 9.469], [5.395, 8.51, 7.19], [6.852, 3.969, 9.111], [8.29, 2.212, 10.754], [4.542, 5.084, 10.203], [9.749, 0.4, 6.676], [2.838, 5.842, 6.332], [1.095, 3.702, 9.529], [9.163, 5.433, 10.431], [5.665, 5.932, 12.682], [6.639, 9.308, 7.925], [1.596, 1.596, 5.986], [10.175, 7.338, 12.726], [2.412, 4.269, 6.046], [4.222, 10.126, 10.041], [6.172, 1.473, 9.532], [9.667, 7.594, 5.682], [8.064, 9.692, 5.167], [3.317, 5.906, 9.495], [0.899, 9.18, 8.927], [7.376, 5.182, 8.177], [8.284, 6.066, 9.213], [9.092, 6.672, 13.672], [1.996, 5.006, 10.048], [4.351, 6.746, 21.77], [4.021, 8.496, 23.581], [2.872, 10.246, 23.155], [6.829, 4.996, 23.535], [8.142, 5.028, 19.545], [9.274, 8.499, 23.578], [6.872, 10.25, 21.576], [2.06, 8.647, 18.045], [0.208, 1.497, 22.049], [8.356, 6.184, 16.962], [5.465, 4.996, 22.057], [0.348, 8.464, 16.058], [2.875, 3.246, 23.153], [1.577, 5.002, 23.531], [6.844, 10.219, 18.37], [6.878, 6.74, 21.574], [6.55, 0.418, 15.564], [8.348, 10.331, 19.622], [4.348, 3.246, 21.762], [4.347, 10.249, 21.771], [9.599, 6.75, 21.765], [1.576, 1.497, 23.521], [9.273, 5.002, 23.582], [6.744, 6.724, 19.461], [8.24, 8.039, 19.209], [8.128, 6.747, 23.158], [5.463, 1.499, 22.06], [9.271, 1.492, 23.577], [8.126, 3.248, 23.163], [0.156, 6.503, 17.884], [1.623, 3.25, 21.569], [9.378, 4.839, 18.018], [4.078, 6.08, 17.404], [6.878, 3.247, 21.577], [0.446, 4.945, 19.842], [9.599, 3.251, 21.773], [0.482, 1.487, 19.994], [1.267, 10.307, 19.264], [9.592, 10.247, 21.76], [6.832, 8.496, 23.527], [8.779, 3.052, 12.68], [1.623, 10.244, 21.568], [1.627, 6.746, 21.569], [6.976, 3.209, 19.452], [1.347, 6.748, 19.463], [4.017, 1.501, 23.581], [4.933, 10.313, 19.256], [2.875, 6.746, 23.156], [4.537, 9.941, 17.334], [7.534, 2.26, 15.723], [9.348, 8.025, 17.449], [2.745, 6.967, 16.22], [0.508, 8.507, 20.037], [2.556, 9.363, 15.316], [0.214, 5.001, 22.054], [5.457, 8.453, 19.992], [1.58, 8.499, 23.525], [3.596, 3.997, 17.202], [8.035, 1.338, 13.692], [8.126, 10.246, 23.157], [6.829, 1.501, 23.536], [6.283, 9.201, 16.478], [5.656, 8.2, 14.893], [4.019, 4.992, 23.576], [0.212, 8.5, 22.05], [5.461, 8.498, 22.057], [7.978, 3.774, 14.428], [8.28, 1.748, 19.773], [5.726, 7.155, 17.704], [5.555, 1.676, 19.869], [9.332, 1.433, 16.309], [5.649, 4.941, 19.827], [3.65, 7.32, 13.816], [3.525, 3.351, 14.602], [3.038, 5.891, 19.042], [1.362, 5.415, 12.068], [1.056, 1.652, 15.159], [9.826, 8.928, 12.645], [3.103, 0.646, 19.331], [4.552, 1.159, 13.772], [8.832, 10.314, 11.06], [3.371, 0.887, 15.907], [6.27, 0.345, 13.598], [2.063, 3.106, 19.237], [9.809, 9.96, 18.331], [4.981, 5.366, 15.606], [7.204, 6.212, 14.651], [3.209, 5.332, 12.468], [4.895, 3.361, 12.245], [10.038, 10.271, 14.616], [8.221, 8.775, 16.014]]}, "run_times": ["melt and quench of 2 cells with the learned potential PET-MAD, 64 runs (163 atoms): 2,056 to 5,463 s each on 4 vCPUs (AMD EPYC, Intel Xeon).", "r²SCAN relaxation, 126 runs (163 atoms): 130 to 1,142 s each on 16 vCPUs (AMD EPYC, Intel Xeon).", "HSE06 single point, 4 runs (163 atoms): 418 to 1,018 s each on 16 vCPUs (AMD EPYC, Intel Xeon)."]}